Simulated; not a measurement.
{"formula": "AgMgGaSe3", "space_group": "Cm", "property": "point defect", "of": {"defect": "Se vacancy", "site": ["Se", "2a", 0.4977, 0, 0.7179]}, "method": {"name": "DD-RSH-CAM supercell at one k-point, with the atoms held where r²SCAN+rVV10 left them after a search in PBEsol, and corrected for its size", "program": "VASP 6.6.1, with our DFT code for the band gap and the permittivities, and pydefect 0.10.1 for the correction", "known_error": "Seven anion vacancies' levels were 0.2 eV from measured ones on average."}, "notes": ["Charges from +2 to −2 were calculated, in a supercell of 48 atoms whose images lie 10.1 Å apart. There, at one mean-value k-point, away from Γ, VASP relaxed 15 defect structures with PBEsol, and then, with r²SCAN+rVV10, the best at each charge that the defect held. A relaxation stops, often at its first step in the second functional, once it is predicted to gain under 4 meV more in the first or 8 meV in the second, and that gain is counted. One that runs out of steps may have up to 50 meV left. The size correction (after Kumagai and Oba) uses a static permittivity of 8.3 to 9.9 by axis. Of three sites it is on the one that is lowest at a charge of +2, by 0.27 and 0.58 eV in PBEsol. Its other charges were started only there, and on another site its levels may differ.", "Only the nearest neighbours are listed, so longer bonds may be left out.", "The remaining notes are on the crystal's structure and ground state.", "r²SCAN+rVV10 puts Cu's and Ag's filled d levels too high, so such a compound's gap is typically 0.6 to 1.1 eV too narrow, and can close."], "structure": {"cell": {"a": 13.7, "b": 4.051, "c": 6.013, "beta": 115.65}, "sites": [["Ag", "2a", 0, 0, 0], ["Mg", "2a", 0.3271, 0, 0.3167], ["Ga", "2a", 0.6588, 0, 0.6695], ["Se", "2a", 0.1665, 0, 0.4377], ["Se", "2a", 0.4977, 0, 0.7179], ["Se", "2a", 0.8182, 0, 0.0538]], "relaxed_in": "r²SCAN+rVV10", "starting_structure": "a calculated one, made by putting other elements into a structure from the Materials Project or the Crystallography Open Database and relaxing it with the learned potential PET-OMat"}, "values": {"host_band_gap_eV": 1.86, "stable_charges": [2, 0], "transition_levels": [{"charges": "+2/0", "above_valence_band_eV": 0.64, "below_conduction_band_eV": 1.21}]}, "ground_state": {"method": "r²SCAN+rVV10", "program": "our DFT code", "energy_above_hull_meV_per_atom": 37, "magnetic_order": "none"}, "notes_on_the_results": {"notes": ["VASP then ran DD-RSH-CAM on six of the defect's structures and on the perfect cell, with the atoms held. Those are the states that were stable in r²SCAN or might become so, and the hybrid hasn't tested any other charge. The valence-band top is the perfect cell's highest level, moved by r²SCAN's step from its k-point to the true top, and the gap of 1.9 eV is DD-RSH-CAM's by our DFT code. DD-RSH-CAM's share of exact exchange falls from 100% at short range to 16% at long range, which is the inverse of the crystal's electronic permittivity, and is half way between at 0.4 Å.", "As the Fermi level rises through the gap, the defect's charge goes from +2 to 0. (+2/0) lies 0.64 eV above the valence-band top and 1.21 eV below the conduction-band bottom. It takes more than one electron at once (negative U), and there the charge +1 lies 0.26 eV higher. No negative state was found to be stable in the gap (though the crossing (0/−1) lies only 0.12 eV inside the conduction band).", "Counting from the valence-band top, the study from r²SCAN+rVV10's energies, in HSE06's gap of 1.3 eV, has no level in the gap.", "At a charge of +2, its nearest Ga (at first 2.35 Å away) moves about 0.75 Å outwards, its nearest Mg (at first 2.53 Å away) moves about 0.85 Å outwards, and its 2 nearest Ag (at first 2.63 Å away) move about 0.6 Å outwards. At a charge of 0, one Ag atom nearby moves 1.0 Å towards the site, and then has 3 Se at 2.66 to 3.06 Å, 1 Ga at 2.71 Å and 1 Ag at 2.72 Å, while one other Ag atom moves 1.0 Å towards the site."]}, "run_times": {"this_property": ["Our DFT code, r²SCAN DFPT permittivity and Born charges with their ground state (6 atoms, 144 k-points, further k-points of its own for the field's response): 74 s on 4 vCPUs (AMD EPYC).", "Our DFT code, RPA@r²SCAN dielectric matrix at one q-point with its ground state (6 atoms, 6 k-points, 627 empty bands, 150 eV screening cutoff): 20 s on 16 vCPUs (AMD EPYC).", "Our DFT code, DD-RSH-CAM single point (6 atoms, 135 k-points): 1.8 min on 16 vCPUs (Intel Xeon 6975P-C).", "Our DFT code, DD-RSH-CAM's screened stand-in single point with band energies (6 atoms, 135 k-points, bands at 1 k-point): 2.1 min on 16 vCPUs (AMD EPYC).", "Our DFT code, r²SCAN single point, 2 runs (6 atoms): 11 s (64 k-points) and 38 s (243 k-points) on 4 vCPUs (Intel Xeon).", "Our DFT code, r²SCAN single point with band energies, 3 runs (6 atoms): from 9 s (135 k-points, bands at 4 k-points) to 66 s (144 k-points, bands at 283 k-points) on 4 vCPUs, summing to 85 s.", "Our DFT code, HSE06 single point with band energies (6 atoms, 135 k-points, bands at 2 k-points): 62 s on 16 vCPUs (AMD EPYC).", "Our DFT code, r²SCAN DFPT Γ-point phonons, permittivity and Born charges with their ground state (6 atoms, 144 k-points, further k-points of its own for the field's response): 1.7 min on 4 vCPUs (AMD EPYC 9R45).", "pydefect, finite-size charge corrections, 24 runs: 2 to 4 s each on 4 vCPUs (AMD EPYC), summing to 59 s.", "Its runs, timed or not, include those on the perfect crystal, and the semilocal search for the defect's structures."]}}